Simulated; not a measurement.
{"formula": "Tl2Cd2(SO4)3", "space_group": "P2_13", "property": "formation and cohesive energy", "units": {"formation energy": "eV per atom", "cohesive energy": "eV per atom"}, "notes": ["The measured volume is a single paper's, mostly at room temperature, and other papers' can differ from it by 1 or 2%.", "These energies are for 0 K, without zero-point motion, and without spin–orbit coupling unless their method names it.", "The starting structure is a measured one from the Crystallography Open Database, with 76 atoms in the primitive cell.", "A method without structure_from relaxed the crystal itself. Its time sums all of its runs on this crystal, with any search of magnetic orders. A method with structure_from starts from that ground state, whose runs its time leaves out, and so does one with relaxed_again_from, which then relaxes the crystal by its own method. Runs on elements and free atoms, which many crystals share, are mostly left out too. Machines differ, so like runs' times can differ severalfold. K-points are counted before symmetry."], "caution": "Some of these results are doubtful; see the notes after them.", "calculated": {"the local density approximation": [{"method": "LDA", "program": "our DFT code", "notes": ["Its PAW files were made for PBE, and in tests two programs' LDA formation energies typically differed by 0.01 eV per atom, and by 0.02 in oxides."], "values": {"formation energy": -1.599}, "volume_above_measured_percent": -6.0, "vCPU_hours": 3.4, "longest_run": "Our DFT code, LDA relaxation (76 atoms, 3×3×3 k-mesh, 16 steps): 6.9 min on 16 vCPUs (Intel Xeon)"}], "GGAs": [{"method": "BLYP", "program": "our DFT code", "values": {"formation energy": -1.271}, "volume_above_measured_percent": 9.6, "vCPU_hours": 2.8, "longest_run": "Our DFT code, BLYP relaxation (76 atoms, 3×3×3 k-mesh, 16 steps): 4.6 min on 16 vCPUs (AMD EPYC)"}, {"method": "PBE", "program": "our DFT code", "values": {"formation energy": -1.32}, "volume_above_measured_percent": 5.4, "vCPU_hours": 2.8, "longest_run": "Our DFT code, PBE relaxation (76 atoms, 3×3×3 k-mesh, 15 steps): 3.9 min on 16 vCPUs (AMD EPYC)"}, {"method": "PBEsol", "program": "our DFT code", "values": {"formation energy": -1.394}, "volume_above_measured_percent": -0.8, "vCPU_hours": 3.5, "longest_run": "Our DFT code, PBEsol relaxation (76 atoms, 3×3×3 k-mesh, 12 steps): 2.8 min on 16 vCPUs (AMD EPYC)"}, {"method": "revPBE", "program": "our DFT code", "values": {"formation energy": -1.199}, "volume_above_measured_percent": 10.5, "vCPU_hours": 3.3, "longest_run": "Our DFT code, revPBE relaxation (76 atoms, 3×3×3 k-mesh, 15 steps): 7.8 min on 16 vCPUs (Intel Xeon)"}, {"method": "RPBE", "program": "our DFT code", "values": {"formation energy": -1.201}, "volume_above_measured_percent": 12.1, "vCPU_hours": 2.6, "longest_run": "Our DFT code, RPBE relaxation (76 atoms, 3×3×3 k-mesh, 15 steps): 4.3 min on 16 vCPUs (AMD EPYC)"}], "GGAs with dispersion forces": [{"method": "BEEF-vdW", "program": "VASP 6.6.1", "values": {"formation energy": -1.338}, "volume_above_measured_percent": 7.0}, {"method": "optB86b-vdW", "program": "VASP 6.6.1", "values": {"formation energy": -1.408}, "volume_above_measured_percent": -2.1}, {"method": "optB88-vdW", "program": "VASP 6.6.1", "values": {"formation energy": -1.423}, "volume_above_measured_percent": -1.1}, {"method": "PBE+D3", "program": "our DFT code", "caution": "Some of these results are doubtful; see the notes after them.", "values": {"formation energy": -1.387}, "volume_above_measured_percent": 3.5, "vCPU_hours": 6.5, "longest_run": "Our DFT code, PBE+D3 relaxation (76 atoms, 3×3×3 k-mesh, 17 steps): 15 min on 16 vCPUs (Intel Xeon)"}, {"method": "rev-vdW-DF2", "program": "VASP 6.6.1", "values": {"formation energy": -1.394}, "volume_above_measured_percent": -0.8}, {"method": "revPBE+D3", "program": "our DFT code", "caution": "Some of these results are doubtful; see the notes after them.", "values": {"formation energy": -1.343}, "volume_above_measured_percent": 4.5, "vCPU_hours": 2.8, "longest_run": "Our DFT code, revPBE+D3 relaxation (76 atoms, 3×3×3 k-mesh, 18 steps): 5.2 min on 16 vCPUs (AMD EPYC)"}, {"method": "rVV10", "program": "VASP 6.6.1", "values": {"formation energy": -1.388}, "volume_above_measured_percent": -0.7}, {"method": "vdW-DF-cx", "program": "VASP 6.6.1", "values": {"formation energy": -1.373}, "volume_above_measured_percent": -3.0}, {"method": "vdW-DF2", "program": "VASP 6.6.1", "values": {"formation energy": -1.353}, "volume_above_measured_percent": 6.9}, {"method": "vdW-DF3-opt2", "program": "VASP 6.6.1", "values": {"formation energy": -1.422}, "volume_above_measured_percent": -2.2}], "meta-GGAs": [{"method": "LAK", "program": "VASP 6.6.1", "values": {"formation energy": -1.577}, "volume_above_measured_percent": 1.1}, {"method": "MS2", "program": "VASP 6.6.1", "values": {"formation energy": -1.33}, "volume_above_measured_percent": -0.7}, {"method": "r²SCAN", "program": "our DFT code", "values": {"formation energy": -1.484, "cohesive energy": 4.08}, "volume_above_measured_percent": -0.4, "vCPU_hours": 2.2, "H100_GPU_hours": 0.0061, "longest_run": "Our DFT code, r²SCAN relaxation (76 atoms, 3×3×3 k-mesh, 9 steps): 27 min on 4 vCPUs (Intel Xeon Platinum 8488C)"}, {"method": "r²SCAN", "program": "VASP 6.6.1", "values": {"formation energy": -1.481, "cohesive energy": 4.05}, "volume_above_measured_percent": -0.7}, {"method": "r²SCAN+D3", "program": "our DFT code", "caution": "Some of these results are doubtful; see the notes after them.", "values": {"formation energy": -1.513}, "volume_above_measured_percent": -0.6, "vCPU_hours": 2.9, "longest_run": "Our DFT code, r²SCAN+D3 relaxation (76 atoms, 3×3×3 k-mesh, 13 steps): 4.2 min on 16 vCPUs (AMD EPYC)"}, {"method": "r²SCAN+D4", "program": "our DFT code", "values": {"formation energy": -1.532}, "volume_above_measured_percent": -3.4, "vCPU_hours": 5.1, "longest_run": "Our DFT code, r²SCAN+D4 relaxation (76 atoms, 3×3×3 k-mesh, 17 steps): 9.5 min on 16 vCPUs (Intel Xeon)"}, {"method": "r²SCAN+rVV10", "program": "our DFT code", "values": {"formation energy": -1.522, "cohesive energy": 4.19}, "volume_above_measured_percent": -4.7, "vCPU_hours": 6.8, "longest_run": "Our DFT code, r²SCAN+rVV10 relaxation (76 atoms, 3×3×3 k-mesh, 21 steps): 15 min on 16 vCPUs (AMD EPYC)"}, {"method": "SCAN", "program": "VASP 6.6.1", "values": {"formation energy": -1.494}, "volume_above_measured_percent": -1.5}, {"method": "r²SCAN+rVV10, corrected for spin–orbit coupling", "program": "our DFT code", "structure_from": "r²SCAN+rVV10", "spin_orbit_shift_from": {"formation energy": "r²SCAN+rVV10+SOC in our DFT code"}, "values": {"formation energy": -1.5}, "vCPU_hours": 8.2, "longest_run": "Our DFT code, r²SCAN+rVV10+SOC single point with band energies (76 atoms, 2×2×2 k-mesh, bands at 11 k-points): 15 min on 16 vCPUs (AMD EPYC)"}, {"method": "r²SCAN, corrected for spin–orbit coupling", "program": "our DFT code", "structure_from": "r²SCAN", "spin_orbit_shift_from": {"formation energy": "r²SCAN+SOC in our DFT code"}, "values": {"formation energy": -1.462}, "vCPU_hours": 7.4, "longest_run": "Our DFT code, r²SCAN+SOC single point with band energies (76 atoms, 2×2×2 k-mesh, bands at 10 k-points): 15 min on 16 vCPUs (AMD EPYC)"}], "hybrid functionals": [{"method": "B3LYP", "program": "our DFT code", "values": {"formation energy": -1.4}, "volume_above_measured_percent": 6.1, "vCPU_hours": 16, "H100_GPU_hours": 0.0038, "longest_run": "Our DFT code, r²SCAN relaxation (76 atoms, 3×3×3 k-mesh, 9 steps): 27 min on 4 vCPUs (Intel Xeon Platinum 8488C)"}, {"method": "HSE06", "program": "our DFT code", "values": {"formation energy": -1.405}, "volume_above_measured_percent": 3.0, "vCPU_hours": 23, "H100_GPU_hours": 0.0038, "longest_run": "Our DFT code, HSE06 relaxation (76 atoms, 4 k-points, 11 steps): 28 min on 32 vCPUs (Intel Xeon)"}, {"method": "HSE06+D3", "program": "our DFT code", "caution": "Some of these results are doubtful; see the notes after them.", "values": {"formation energy": -1.459}, "volume_above_measured_percent": 2.4, "vCPU_hours": 20, "longest_run": "Our DFT code, HSE06+D3 relaxation (76 atoms, 4 k-points, 11 steps): 21 min on 32 vCPUs (AMD EPYC)"}, {"method": "HSEsol", "program": "our DFT code", "values": {"formation energy": -1.463}, "volume_above_measured_percent": -1.4, "vCPU_hours": 16, "H100_GPU_hours": 0.0038, "longest_run": "Our DFT code, r²SCAN relaxation (76 atoms, 3×3×3 k-mesh, 9 steps): 27 min on 4 vCPUs (Intel Xeon Platinum 8488C)"}, {"method": "PBE0", "program": "our DFT code", "values": {"formation energy": -1.414}, "volume_above_measured_percent": 2.7, "vCPU_hours": 13, "H100_GPU_hours": 0.0038, "longest_run": "Our DFT code, r²SCAN relaxation (76 atoms, 3×3×3 k-mesh, 9 steps): 27 min on 4 vCPUs (Intel Xeon Platinum 8488C)"}, {"method": "r²SCAN0", "program": "our DFT code", "values": {"formation energy": -1.527}, "volume_above_measured_percent": -0.9, "vCPU_hours": 16, "H100_GPU_hours": 0.0038, "longest_run": "Our DFT code, r²SCAN relaxation (76 atoms, 3×3×3 k-mesh, 9 steps): 27 min on 4 vCPUs (Intel Xeon Platinum 8488C)"}, {"method": "r²SCANh", "program": "our DFT code", "values": {"formation energy": -1.502}, "volume_above_measured_percent": -0.6, "vCPU_hours": 14, "H100_GPU_hours": 0.0038, "longest_run": "Our DFT code, r²SCAN relaxation (76 atoms, 3×3×3 k-mesh, 9 steps): 27 min on 4 vCPUs (Intel Xeon Platinum 8488C)"}, {"method": "HSE06, corrected for spin–orbit coupling", "program": "our DFT code", "structure_from": "HSE06", "spin_orbit_shift_from": {"formation energy": "r²SCAN+SOC in our DFT code"}, "values": {"formation energy": -1.383}, "vCPU_hours": 13, "longest_run": "Our DFT code, HSE06+SOC single point with band energies (76 atoms, 4 k-points, bands at 2 k-points): 54 min on 8 vCPUs (AMD EPYC)"}]}, "without_a_value": [{"methods": ["AM05 in VASP"], "why": "It ran, and gave no value of this that we count. Its report says: Elemental S couldn't be calculated in AM05, so there is no formation energy."}, {"methods": ["revTPSS in VASP"], "why": "It gave no result. It was stopped before it finished."}, {"methods": ["OFR2 in VASP"], "why": "Our set-up doesn't run it."}], "notes_on_the_results": {"notes_on_several_methods": [{"methods": ["PBE+D3", "revPBE+D3", "r²SCAN+D3", "HSE06+D3"], "note": "D3's coefficients change steeply with this crystal's size, which may have given it a false cell, energy, modulus or magnetic order."}]}}